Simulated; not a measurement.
{"formula": "Y2Sc", "space_group": "Cm", "property": "electric field gradients and quadrupole couplings", "method": {"name": "r²SCAN", "program": "dft", "known_error": "In our tests on 74 crystals, none a known magnet or with a U, 83 quadrupole couplings lay typically 10% from the measured ones, but small ones can be far off, and in four salts with nearly degenerate d orbitals Fe's Mössbauer splittings were mostly 1.6 to 3 times too large."}, "notes": ["The gradients are for atoms at rest. Vzz is the tensor's principal value of largest size. A coupling is the size of eQVzz/h, for the isotope's tabulated quadrupole moment Q (Stone, IAEA, INDC(NDS)-0833, 2021). A site's number counts its element's sites in the structure's order.", "The gradients are those of the magnetic state, whose order, uneven filling of the orbitals or slight distortion can give a site a gradient or an asymmetry that the structure's symmetry forbids. Where it makes a site's atoms differ, the largest is given. An NQR line leaves out the hyperfine field of that order, which would split it.", "The remaining notes are on the crystal's structure and ground state.", "r²SCAN can give a metal moments that are too large, or that the real one lacks, and can choose the wrong order."], "caution": "Some of these results are doubtful; see the notes after them.", "structure": {"cell": {"a": 12.925, "b": 3.537, "c": 8.35, "beta": 104.79}, "sites": [["Y", "2a", 0, 0, 0], ["Y", "2a", 0.0517, 0, 0.6049], ["Y", "2a", 0.3276, 0, 0.6683], ["Y", "2a", 0.669, 0, 0.3257], ["Sc", "2a", 0.3862, 0, 0.2703], ["Sc", "2a", 0.7246, 0, 0.9495]], "relaxed_in": "r²SCAN", "starting_structure": "a calculated one from the Alexandria database"}, "values": {"sites": {"Y1": {"Vzz_1e21_V_per_m2": -0.58, "asymmetry": 0.79}, "Y2": {"Vzz_1e21_V_per_m2": 1.04, "asymmetry": 0.66}, "Y3": {"Vzz_1e21_V_per_m2": 0.91, "asymmetry": 0.89}, "Y4": {"Vzz_1e21_V_per_m2": 0.43, "asymmetry": 0.77}, "Sc1": {"Vzz_1e21_V_per_m2": -0.32, "asymmetry": 0.64, "Vzz_axis": "at 32° to its shortest bond (to Sc)", "isotope": "45Sc", "quadrupole_coupling_size_MHz": 1.7, "highest_NQR_line_MHz": 0.348}, "Sc2": {"Vzz_1e21_V_per_m2": 0.42, "asymmetry": 0.12, "Vzz_axis": "at 26° to its shortest bond (to Y)", "isotope": "45Sc", "quadrupole_coupling_size_MHz": 2.21, "highest_NQR_line_MHz": 0.474}}}, "ground_state": {"method": "r²SCAN", "program": "dft", "energy_above_hull_meV_per_atom": 45, "magnetic_order": "ferromagnetic", "kind_of_order_is_decided_in_this_method": false}, "notes_on_the_results": {"notes": ["At Y1, Y2, Y3 and Y4, a coarser mesh of k-points may change the gradient by up to a quarter, or by 0.04 × 10²¹ V/m² where it is small.", "Where the asymmetry is near 1, Vzz's sign and axis say little.", "The remaining notes are on the crystal's structure and ground state.", "Another structure of this formula, one from Alexandria in space group C2/m, lies 12 meV per atom below the crystal.", "The magnetic order is undecided, since the lowest states are too close to rank with confidence."]}, "run_times": {"this_property": ["r²SCAN single point with electric field gradients, 2 runs (6 atoms, spin-polarised): 94 s (1,120 k-points) and 2.8 min (2,304 k-points) on 16 vCPUs (AMD EPYC)."]}}